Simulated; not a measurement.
{"step": "SiH4* → SiH3* + H*", "covered_by": "iPr-amd*, 2 in the cell, or 1.3 a nm²", "abbreviations": {"iPr-amd": "N,N'-diisopropylacetamidinate, C8H17N2"}, "face": "NiSi(111)", "about": "Part of a network of reactions for the thermal atomic layer deposition of NiSi on itself. The slab was cut from the crystal at rev-vdW-DF2's lattice (a = 5.156, b = 3.364, c = 5.600 Å), and is 8.2 Å thick, with its lowest 57% of atoms held and Ni and Si outermost. In rev-vdW-DF2 it had the lowest surface energy, by only 1 to 3%, of 39 endings of 9 low-index faces that aren't polar, each in its smallest cell, at chemical potentials midway between those of the film's equilibria with its two neighbouring solids. In rev-vdW-DF2's tests of this slab with Cl, CO and an adatom, a finer k-mesh than the energies' moved an energy of adsorption by up to 0.01 eV (0.8%), a wider cell (where the site was the same) by 0.009 eV (0.7%), and more held layers by 0.03 eV (2.3%), where the percentages are of those energies' mean size.", "method": "Plane-wave PAW DFT in our DFT code. rev-vdW-DF2 made the structures and vibrations, from starts that learned potentials proposed, and r²SCAN+rVV10, optB88-vdW and RPBE are single points on those structures. optB88-vdW is close kin to rev-vdW-DF2, so their agreement shows little. RPBE has no dispersion, so it binds large fragments too weakly, to the slab and to each other. A star marks what is adsorbed. Energies are electronic, with no zero-point energy unless they say so. PET-MAD ran with D3 dispersion. The slab is Ni56Si64, with its lowest 68 atoms held, in a cell of 1.54 nm² by 25 Å, with a dipole correction. Its k-mesh is 2×2 shifted for structures and 3×3 shifted for energies, which are extrapolated from a Gaussian smearing of 0.2 eV. Each energy had a search for lower electronic states. rev-vdW-DF2's also tested for a magnet, and the other methods have spin only where it found one. In a bond or a structure the slab's atoms are marked (s) and the layer's (l), and z is from the slab's highest atom under the layer alone. Atoms count as bonded within 1.22 times the sum of their covalent radii plus 0.1 Å, and hollows of different stacking aren't told apart. Wavenumbers are with the slab held still, so by the reduced mass the stretch of a bond to one of its atoms is too low, by up to about half where that atom is much the lighter. The layer is held still too, so the stretch of a heavy atom's bond to one of its light atoms can be several times too low. The layer's copies are spectators, and whatever the equation names is added to them. Every structure has that same count, which stay whole on the slab but are arranged anew, and its energy is taken against the layer alone, as its own search arranged it, which needn't be the lowest way. What is added can squeeze the spectators into the rest of a small cell, which can cost more than on a wide face at this coverage. Only a metal atom that is added, bare or in a complex, may bond to spectators, and not if one of its ligands is their like. Any other bond to one counts as another species, and so as another step. Whether such a layer would form, or last at a process's temperature, isn't tested here. Each reactant and product is at its lowest found, in a cell of its own with the whole layer. But SiH4* was sought by landing the free molecule, so a lower form may lie behind a barrier. A path may pass through such a form, and the values still count from the given one.", "the_layer_alone_in_rev-vdW-DF2": {"copies_by_their_bonds": {"N to 1 Ni; N to 1 Si": 2}}, "search": "The learned potential PET-MAD began 18 scans and 40 guesses with the bonds half made, tried tops in 176 further arrangements of the spectators, and refined the lowest. DFT tried 3 of its lowest paths, and a lower one may exist. Moves between sites, of the spectators too, are taken to be faster than the step.", "known_errors": ["Against 15 barriers of small molecules on Ru, Rh, Ir and NiAl, derived from measurements (three are those of functionals that match molecular beams, one of them RPBE), the mean absolute error was 0.41 eV (46% of the mean size) in rev-vdW-DF2, 0.50 (55%) in r²SCAN+rVV10, 0.35 (39%) in optB88-vdW and 0.16 (18%) in RPBE. On average rev-vdW-DF2 put the 7 from the gas 0.56 eV (77%) too low, the 5 splittings on the surface 0.29 eV (31%) too low and the 3 recombinations 0.28 eV (22%) too high. In rev-vdW-DF2, 29 differences between them of over 0.2 eV (0.87 on average) were 58% off, and 86% had the right sign. So rev-vdW-DF2 missed our pass mark (0.2 eV and 25%, with differences under 50% off and 85% right in sign). RPBE met it. Trends between faces are barely tested. No measured case had a halogen, a precursor or a large ligand, or was on Mo or a silicide.", "That check is of clean faces. Among spectators only two values were checked, water's binding among O on Ru and CO's barrier to burning among O on Rh (with 0.44 of a layer, against the measured 0.5), and the mean absolute error was 0.18 eV (20% of the mean size) in rev-vdW-DF2, 0.33 (37%) in r²SCAN+rVV10, 0.18 (21%) in optB88-vdW and 0.27 (30%) in RPBE. These are too few for a pass.", "A lower arrangement may exist. A fragment that is no step's reactant has seldom had such a start.", "Of 161 random states and tops on covered faces, a search twice as long from another seed found one lower by over 0.1 eV for 29 (18%), by 1.12 eV at most, and only a higher one for 25. It found one for 1 of the 2 that had none.", "In 14 random cases with no spin in the narrower cells, VASP's r²SCAN+rVV10 gave the saddles' heights over their two ends within 0.008 eV of this program's on average (1.0% of their mean size), and 0.04 eV at worst."], "outcome": "In DFT a rough band between a minimum of the reactants and one of the products showed no saddle above both, so the top is the highest minimum on it.", "top_above_the_reactants_eV": {"covered": {"rev-vdW-DF2": 0.16, "r²SCAN+rVV10": -0.2, "optB88-vdW": 0.36, "RPBE": 0.9, "range": "1.10 eV, 272% of their mean size (0.56 eV without RPBE)"}, "clean": {"rev-vdW-DF2": 0.2, "r²SCAN+rVV10": 0.15, "optB88-vdW": 0.25, "RPBE": 0.25}}, "top_above_the_free_molecule_eV": {"covered": {"rev-vdW-DF2": -0.17, "r²SCAN+rVV10": -0.52, "optB88-vdW": -0.06, "RPBE": 1.07, "range": "1.59 eV, 349% of their mean size (0.46 eV without RPBE)", "signs": "differ, but only by RPBE's"}, "clean": {"rev-vdW-DF2": -0.07, "r²SCAN+rVV10": -0.13, "optB88-vdW": -0.06, "RPBE": 0.38}}, "top_above_the_products_eV": {"covered": {"rev-vdW-DF2": 1.16, "r²SCAN+rVV10": 1.06, "optB88-vdW": 1.31, "RPBE": 1.76, "range": "0.70 eV, 53% of their mean size (0.25 eV without RPBE)"}, "clean": {"rev-vdW-DF2": 1.41, "r²SCAN+rVV10": 1.59, "optB88-vdW": 1.44, "RPBE": 1.44}}, "reaction_energy_eV": {"covered": {"rev-vdW-DF2": -1.0, "r²SCAN+rVV10": -1.26, "optB88-vdW": -0.95, "RPBE": -0.85, "range": "0.41 eV, 40% of their mean size (0.31 eV without RPBE)", "signs": "agree"}, "clean": {"rev-vdW-DF2": -1.21, "r²SCAN+rVV10": -1.43, "optB88-vdW": -1.19, "RPBE": -1.19}}, "rise_of_the_top_from_the_clean_face_eV": {"rev-vdW-DF2": -0.09, "r²SCAN+rVV10": -0.39, "optB88-vdW": 0.0, "RPBE": 0.69, "range": "1.08 eV, 369% of their mean size (0.39 eV without RPBE)", "signs": "differ, but only by RPBE's"}, "rates": {"about": "By transition-state theory, at kT/h over the highest in free energy of the top and the two sides, with no tunnelling, diffusion or count of equivalent paths. Where two fragments meet, a constant is per site, and is to be multiplied by both coverages. The adsorbate's atoms vibrate harmonically on a rigid slab, with imaginary modes and those under 50 cm⁻¹ raised to that, which understates the entropy of what is loosely bound. They leave out the layer's own vibrations and the entropy of its arrangements.", "°C": [200, 300, 400], "forward": {"rev-vdW-DF2_zero_point_change_to_the_top_eV": -0.05, "rev-vdW-DF2_prefactor_over_the_top_at_300_°C_per_s": "8.9e+10", "log10_rate_constant_per_s": {"rev-vdW-DF2": [9.7, 9.9, 10.1], "r²SCAN+rVV10": [13.0, 13.1, 12.8], "optB88-vdW": [7.6, 8.2, 8.6], "RPBE": [1.8, 3.4, 4.6], "range": [11.2, 9.7, 8.2], "range_without_RPBE": [5.4, 4.9, 4.2]}}, "backward": {"rev-vdW-DF2_zero_point_change_to_the_top_eV": -0.05, "rev-vdW-DF2_prefactor_over_the_top_at_300_°C_per_s": "4.3e+12", "log10_rate_constant_per_s": {"rev-vdW-DF2": [0.7, 2.9, 4.4], "r²SCAN+rVV10": [1.2, 3.7, 5.2], "optB88-vdW": [-0.9, 1.5, 3.2], "RPBE": [-5.6, -2.4, -0.1], "range": [6.8, 6.1, 5.3], "range_without_RPBE": [2.1, 2.2, 2.0]}}, "from_the_gas": {"about": "Of an ideal gas that is trapped at every collision, and then either leaves or takes this step, on 15 sites a nm². It assumes a free way to where the path begins, which may be a ready hole in the layer, so the real chance may be orders of magnitude lower.", "collisions_per_site_and_s_at_10_Pa": [14000.0, 13000.0, 12000.0], "log10_chance_per_collision_if_the_way_in_is_free": {"rev-vdW-DF2": [-1.2, -1.3, -1.4], "r²SCAN+rVV10": [0.0, 0.0, 0.0], "optB88-vdW": [-2.2, -2.2, -2.2], "RPBE": [-14.3, -12.2, -10.7], "range": [14.3, 12.2, 10.7], "range_without_RPBE": [2.2, 2.2, 2.2]}}}, "in_rev-vdW-DF2": {"apart": {"SiH4*": "it lies clear of the slab", "H*": "H to 1 Si", "SiH3*": "Si to 1 Si"}, "along_the_path": {"before": {"eV_against_the_top_on_the_structures_mesh": 0.0, "parting_Si1–H3_Å": 1.7, "bonded": "Si to 1 Ni and 1 Si; H to 1 Ni; H to 1 Si"}, "top": {"eV_against_the_top_on_the_structures_mesh": 0.0, "parting_Si1–H3_Å": 1.7, "bonded": "Si to 1 Ni and 1 Si; H to 1 Ni; H to 1 Si"}, "after": {"eV_against_the_top_on_the_structures_mesh": -0.4, "parting_Si1–H3_Å": 2.88, "bonded": "Si to 1 Ni and 1 Si; H to 1 Ni and 1 Si; H to 1 Si"}}, "at_the_top": {"bonds_to_the_slab_Å": {"Si1–Ni(s)": [2.22], "Si1–Si(s)": [2.53], "H3–Ni(s)": [1.64], "H4–Si(s)": [1.67]}, "own_bonds_Å": {"Si1–H2": 1.49, "Si1–H3": 1.7, "Si1–H4": 1.75, "Si1–H5": 1.5}, "bader_charge_e": -0.32, "bader_charges_e": {"Si1": 2.08, "H2": -0.65, "H3": -0.43, "H4": -0.69, "H5": -0.64}, "work_function_eV": {"the_layer_alone": 3.34, "with_it": 3.35}, "wavenumbers_cm-1": "120 179 272 312 391 479 585 731 876 916 1047 1375 1401 2132 2156", "to_the_nearest_spectators_Å": ["H4–H(l) 2.15", "H5–H(l) 2.42"], "structure_Å": "Si1 0.00 0.00 1.91; H2 1.22 -0.21 2.74; H3 -0.32 -1.60 1.44; H4 0.56 1.58 1.39; H5 -1.09 0.54 2.77; Ni(s) -0.31 -0.96 -0.07; Si(s) 0.93 1.11 -0.17; H(l) 1.78 3.34 1.58; H(l) -3.40 0.45 2.03"}}, "notes": ["Some of the clean face's values are from a cell of another width.", "On the clean face, the saddle's mode hardly changes the reacting Si–H distance, so it's mainly another motion, such as a turn, a slide or an approach to the slab.", "The two faces' tops are bound in unlike ways, so their difference includes a change of path.", "Where a top lies below the reactants or the products, the barrier is only the rise to the higher of those.", "In RPBE the reactant lies above the free molecule at this structure, so barriers and rates from that state mean little there."], "doubts": ["The barrier to getting through the layer from the gas has no estimate here, and may be what limits this step.", "Some of these results are doubtful; see the notes after them."], "notes_on_the_results": {"doubts": ["In rev-vdW-DF2 1 of 4 starts of SiH4* didn't stay as they were. The lowest of those became SiH3* + H*, 0.33 eV above the given state, which may be short-lived."]}, "run_times": ["a search for a fragment's layers with the learned potential PET-MAD (228 atoms): 4,192 s on 16 vCPUs (AMD EPYC).", "anneals by molecular dynamics, and relaxations with a learned potential, and not DFT (174 atoms): 88 s on one shared H100.", "relaxations with a learned potential, and not DFT (174 atoms): 2 s on one shared H100.", "rev-vdW-DF2 relaxation of a slab in our DFT code, 4 runs (174 atoms): 318 to 653 s each on 16 vCPUs (AMD EPYC).", "rev-vdW-DF2 single point on a slab in our DFT code, with a search for lower electronic states, 4 runs (174 to 179 atoms): 63 to 1,971 s each on 16 vCPUs (AMD EPYC, Intel Xeon).", "a search for a fragment's poses with the learned potential PET-MAD (125 atoms): 537 s on 16 vCPUs (Intel Xeon).", "a search for a step's saddles with the learned potential PET-MAD, 2 runs (125 to 179 atoms): 1,744 to 5,520 s each on 16 vCPUs (AMD EPYC, Intel Xeon).", "a search for a fragment's poses among spectators with the learned potential PET-MAD (179 atoms): 2,705 s on 16 vCPUs (Intel Xeon).", "rev-vdW-DF2 search for a saddle and its ends in our DFT code, with the learned potential PET-MAD choosing the steps (179 atoms): 10,613 s on 16 vCPUs (Intel Xeon).", "r²SCAN+rVV10 single point on a slab in our DFT code, with a search for lower electronic states, 2 runs (174 to 179 atoms): 299 to 319 s each on 16 vCPUs (AMD EPYC).", "optB88-vdW single point on a slab in our DFT code, with a search for lower electronic states, 2 runs (174 to 179 atoms): 97 to 195 s each on 16 vCPUs (AMD EPYC).", "RPBE single point on a slab in our DFT code, with a search for lower electronic states, 2 runs (174 to 179 atoms): 67 to 218 s each on 16 vCPUs (AMD EPYC, Intel Xeon).", "rev-vdW-DF2 force constants of an adsorbate by finite differences in our DFT code (179 atoms): 1,004 s on 16 vCPUs (Intel Xeon)."]}